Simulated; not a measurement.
{"formula": "CdAl4As4Se", "space_group": "R3m", "property": "surface energy and band edges", "of": {"face": "(0 0 0 1)", "terminations": ["half a plane of Cd, with As at 2.58 Å beneath it as cut", "half a plane of Cd, with Se at 1.24 Å beneath it as cut"]}, "method": {"name": "r²SCAN on a slab", "program": "dft"}, "notes": ["The cut leaves half of one plane on each side, and a face that ends in a whole plane can have very different values.", "The cut breaks 10.6 Cd–Se (2.65 Å) and 3.5 Cd–As (2.58 Å) bonds per nm², for the two new faces together.", "The slab's two sides differ, so its energy and stress are their means, and any pair of numbers is in the order of the terminations.", "The slab is bare and stoichiometric. A learned potential (PET-OMat) chose its cut.", "The remaining notes are on the crystal's structure and ground state.", "The gap in r²SCAN is typically 20 to 30% too narrow, by our tests."], "caution": "Some of these results are doubtful; see the notes after them.", "values": {"mean_surface_energy_J_per_m2": null, "ionisation_energy_eV": null, "electron_affinity_eV": null}, "structure": {"cell": {"a": 4.05, "c": 50.354}, "sites": [["Cd", "3a", 0, 0, 0], ["Al", "3a", 0, 0, 0.1964], ["Al", "3a", 0, 0, 0.4], ["Al", "3a", 0, 0, 0.5944], ["Al", "3a", 0, 0, 0.7982], ["As", "3a", 0, 0, 0.0512], ["As", "3a", 0, 0, 0.2455], ["As", "3a", 0, 0, 0.4491], ["As", "3a", 0, 0, 0.8473], ["Se", "3a", 0, 0, 0.642]], "relaxed_in": "r²SCAN", "starting_structure": "a calculated one, made by putting other elements into a structure from the Materials Project or the Crystallography Open Database and relaxing it with the learned potential PET-OMat", "slab": {"atoms": 40, "thickness_A": 33.6, "surface_cell": {"a": 4.05, "b": 7.02, "gamma": 90.0}}}, "ground_state": {"method": "r²SCAN", "program": "dft", "energy_above_hull_meV_per_atom": 11, "magnetic_order": "none"}, "notes_on_the_results": {"notes": ["As cut, the slab has an electric field inside, from a polar cut or from charge that passes between its sides, and it wasn't relaxed. Another termination of this face needn't have one. Such a field tilts a slab's levels, and makes its energy depend on its thickness. So its figures are unreliable, and none is given as a value."], "on_the_method": {"known_error": "None applies, since it gives no value."}}, "run_times": {"this_property": ["The learned potential PET-OMat, first guess at the structure, which DFT may not use (10 atoms): 8 s on 4 vCPUs (Intel Xeon).", "The learned potential PET-OMat, screening and relaxations of candidate slabs, 5 runs (at most 128 atoms): from 35 s (1 face) to 7.0 min (14 faces) on 16 vCPUs, summing to 11 min.", "r²SCAN relaxation in a fixed cell, 4 runs (cell with vacuum): from 28 s (60 atoms, 3 k-points, 4 steps) to 98 s (80 atoms, 6 k-points, 5 steps) on 16 vCPUs (AMD EPYC), summing to 3.9 min.", "r²SCAN single point, 23 runs: from 22 s (50 atoms, 4 k-points, cell with vacuum) to 12 min (100 atoms, 28 k-points, cell with vacuum) on 16 vCPUs, summing to 47 min.", "r²SCAN single point, 9 runs: from 15 s (10 atoms, 72 k-points) to 50 s (60 atoms, 2 k-points, cell with vacuum) on 4 vCPUs (AMD EPYC), summing to 4.1 min.", "r²SCAN single point with band energies, 2 runs (cell with vacuum): 2.6 min (90 atoms, 6 k-points, bands at 17 k-points) and 2.8 min (80 atoms, 7 k-points, bands at 15 k-points) on 16 vCPUs (AMD EPYC).", "r²SCAN single point with band energies, 2 runs (10 atoms, bands at 1 k-point): 7 s (49 k-points) and 7 s (25 k-points) on 4 vCPUs (AMD EPYC).", "HSE06 single point with band energies (10 atoms, 49 k-points, bands at 1 k-point): 20 s on 16 vCPUs (AMD EPYC).", "HSE06 single point, 2 runs (cell with vacuum): 1.9 min (60 atoms, 2 k-points) and 3.0 min (50 atoms, 4 k-points) on 16 vCPUs (AMD EPYC).", "Together these used 20 vCPU-hours.", "These runs were for 8 cuts of its faces together."]}}